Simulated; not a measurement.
{"formula": "Cs3Na(CO3)2", "space_group": "P-3m1", "property": "effective masses", "method": {"name": "r²SCAN without spin–orbit coupling or phonons, as the bare bands' conductivity masses, averaged over each edge's carriers at 300 K", "program": "The DFT code and BoltzTraP2 26.3.1", "known_error": "We have no test on bands as narrow as its holes', whose masses depend strongly on the functional, and whose real carriers often hop as small polarons, while in our tests the electrons' masses of 12 semiconductors were 8% off HSE06's."}, "notes": ["A carrier's mass is the harmonic mean over directions.", "The distance to the next band is the least at one k-point, among the states within 0.1 eV of the edge.", "Values are capped at 50 mₑ. A heavier mass is only rough, and the interpolation's noise can make it far too light.", "The remaining notes are on the crystal's structure and ground state.", "The gap in r²SCAN is typically 20 to 30% too narrow, by our tests."], "values": {"electron_mass_mₑ": 0.55, "electron_masses_by_direction_mₑ": {"in the ab plane": 0.68, "along c": 0.4}, "electron_density_of_states_mass_mₑ": 0.56, "effective_density_of_conduction_states_at_300_K_per_cm3": 1.1e+19, "conduction_bottom_at": "Γ", "distance_to_the_next_conduction_band_eV": 1.15, "hole_mass_mₑ": 10, "hole_masses_by_direction_mₑ": {"in the ab plane": 6.9, "along c": "over 50"}, "hole_density_of_states_mass_mₑ": 9.5, "effective_density_of_valence_states_at_300_K_per_cm3": 7.3e+20, "valence_top_at": "Γ", "distance_to_the_next_valence_band_eV": 0.04}, "structure": {"cell": {"a": 6.001, "c": 7.125}, "sites": [["Cs", "1a", 0, 0, 0], ["Cs", "2d", "1/3", "2/3", 0.2674], ["Na", "1b", 0, 0, 0.5], ["C", "2d", "1/3", "2/3", 0.7059], ["O", "6i", 0.2087, 0.7913, 0.705]], "relaxed_in": "r²SCAN", "starting_structure": "a calculated one from the Alexandria database"}, "ground_state": {"method": "r²SCAN", "program": "dft", "energy_above_hull_meV_per_atom": 40, "magnetic_order": "none"}, "notes_on_the_results": {"notes": ["Holes, whose edge lies at Γ: 6.94 mₑ in the ab plane and 86 along c, with a harmonic mean of 10.0. Their density-of-states mass, with all bands and valleys, is 9.47 mₑ. At the edge's own wavevector, the next band lies 0.11 eV lower. Among the states within 0.1 eV of the edge, that vertical distance falls to about 0.04 eV."]}, "run_times": {"this_property": ["r²SCAN single point with band energies, 2 runs (12 atoms, 4×4×4 k-mesh): 7 s (bands at 38 k-points) and 8 s (bands at 62 k-points) on 4 vCPUs (Intel Xeon).", "r²SCAN single point with band energies, 3 runs (12 atoms, 4×4×4 k-mesh): from 7 s (bands at 113 k-points) to 13 s (bands at 320 k-points) on 16 vCPUs (Intel Xeon), summing to 32 s.", "BoltzTraP2, band interpolation and Boltzmann transport (12 atoms, 3 bands, 185 irreducible k-points): 5 s on 4 vCPUs (AMD EPYC).", "Together these used 9.9 vCPU-minutes."]}}